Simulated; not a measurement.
{"formula": "Pt6CuGa2", "space_group": "P4_2/mnm", "property": "relaxed structure and formation energy", "method": {"name": "r²SCAN", "program": "our DFT code", "known_error": "On alloys and other crystals with few anions or none in our tests, it missed measured formation enthalpies by 0.05 eV per atom and volumes by 1.5% on average. Its competing phases and elements may have used any of our builds. Put on one zero, their energies agreed within 0.13 meV per atom in nine of ten, but about one magnetic run in fifty ended in another state."}, "notes": ["A learned potential took the relaxation's first steps, and DFT finished it. No distortion of lower symmetry was looked for, except any that an order of spins or orbitals brings, so the crystal may be unstable against one.", "The values with spin–orbit coupling rest on a further run, with no atom moved. All the others leave it out. In our tests on six compounds, our DFT code and VASP differed by 0.01 eV per atom on average in the coupling's effect on the formation energy.", "The hull is built from a list of measured and predicted phases of these elements, in the same method. Most of those were relaxed by a learned potential and then loosely by DFT, which in a few left the potential's cell as it was.", "In our tests the cohesive energies of 22 transition metals missed by 0.4 eV per atom on average, and a compound carries its elements' errors in proportion.", "The states at the Fermi level are averaged over about 0.1 eV.", "A label such as Pt1 counts that element's sites, in the structure's order.", "The formation energy is relative to fcc Pt, fcc Cu and α-Ga.", "Our list of phases has no other structure of this formula, so none was compared."], "structure": {"cell": {"a": 7.995, "c": 4.107}, "sites": [["Pt", "4f", 0.3646, 0.3646, 0], ["Pt", "8i", 0.0112, 0.3257, 0], ["Cu", "2a", 0, 0, 0], ["Ga", "4g", 0.3125, 0.6875, 0]], "relaxed_in": "r²SCAN", "before_relaxation": {"source": "a calculated one from the Alexandria database", "space_group": "P4_2/mnm", "cell": {"a": 8.087, "c": 4.139}, "sites": [["Pt", "4f", 0.3635, 0.3635, 0], ["Pt", "8i", 0.0102, 0.3262, 0], ["Cu", "2a", 0, 0, 0], ["Ga", "4g", 0.313, 0.687, 0]]}}, "values": {"formation_energy_eV_per_atom": -0.4, "energy_above_hull_meV_per_atom": 59, "cohesive_energy_eV_per_atom": 5.25, "band_gap_eV": 0.0, "states_at_fermi_level_per_eV_per_atom": 0.61, "unenhanced_sommerfeld_coefficient_mJ_per_K2_per_mol_of_atoms": 1.44, "density_g_per_cm3": 17.38, "volume_Å3_per_atom": 14.58, "magnetic_order": "none", "formation_energy_with_spin_orbit_eV_per_atom": -0.37, "band_gap_with_spin_orbit_eV": 0.0, "states_at_fermi_level_with_spin_orbit_per_eV_per_atom": 0.61, "dimensions_of_bonding": 3, "is_polar": false, "nearest_neighbours_Å": {"Pt–Cu": 2.56, "Pt–Ga": 2.59}, "neighbours": {"Pt1": "2 Cu at 2.56 Å, 4 Ga (2 at 2.62 and 2 at 2.87 Å) and 6 Pt (4 at 2.81 and 2 at 2.84 Å)", "Pt2": "3 Ga (1 at 2.59 and 2 at 2.72 Å), 1 Cu at 2.61 Å and 8 Pt at 2.79 to 2.85 Å [cuboctahedron]", "Cu": "8 Pt (4 at 2.56 and 4 at 2.61 Å) and 4 Ga at 2.95 Å [distorted cuboctahedron]", "Ga": "10 Pt at 2.59 to 2.87 Å and 2 Cu at 2.95 Å [cuboctahedron]"}, "lowest_mixture_of_other_formulas": [{"formula": "Pt3Ga", "space_group": "P4/mbm", "share_of_atoms": 0.667, "formation_energy_eV_per_atom": -0.48, "structure_is_from": "the Materials Project"}, {"formula": "Pt3Cu2Ga", "space_group": "C2/m", "share_of_atoms": 0.333, "formation_energy_eV_per_atom": -0.419, "structure_is_from": "our own calculations"}], "energy_above_that_mixture_meV_per_atom": 59}, "notes_on_the_results": {"notes": ["No lower state came from starting with parallel or opposed spins."]}, "run_times": {"relaxation_and_ground_state": ["The learned potential PET-MAD, first guess at the structure, which DFT may not use (18 atoms): 9 s on 4 vCPUs (Intel Xeon).", "Our DFT code, r²SCAN single point, 3 runs (18 atoms): from 15 s (160 k-points, light settings) to 32 s (350 k-points) on 4 vCPUs (Intel Xeon), summing to 67 s.", "Our DFT code, r²SCAN single point, 9 runs (18 atoms, 160 k-points, spin-polarised, light settings): 12 to 42 s each on 16 vCPUs (Intel Xeon), summing to 3.5 min.", "Our DFT code, r²SCAN relaxation (18 atoms, 160 k-points, 6 steps): 16 s on 16 vCPUs (Intel Xeon).", "Our DFT code, r²SCAN single point with band energies (18 atoms, 160 k-points, bands at 108 k-points): 16 s on 16 vCPUs (Intel Xeon).", "Our DFT code, r²SCAN single point with density of states (18 atoms, 108 k-points, 864-point k-mesh for the density of states): 29 s on 16 vCPUs (Intel Xeon).", "Our DFT code, r²SCAN+SOC single point with density of states (18 atoms, 108 k-points, 864-point k-mesh for the density of states): 78 s on 16 vCPUs (Intel Xeon).", "Together these used 98 vCPU-minutes."]}}